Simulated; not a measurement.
{"formula": "CsLaSeS", "space_group": "R3m", "property": "Bader charges", "method": {"name": "r²SCAN+rVV10, with Bader's analysis of the density", "program": "our DFT code", "known_error": "In our tests on over 100 crystals, our DFT code's and VASP's mean charges of an element differed by 0.01 e in the median, and by about 0.3 e at most, in perchlorates, where our DFT code's match a calculation with all the electrons."}, "notes": ["A Bader charge is not an oxidation state: in a salt it's usually smaller, and in an alloy it also counts how the atoms share the space.", "Our own script averages the atoms' charges, and gives any maximum of the density on a bond between two like atoms of a non-metal or metalloid to those atoms.", "The remaining notes are on the crystal's structure and ground state.", "The gap in r²SCAN+rVV10 is typically 20 to 30% too narrow, by our tests."], "structure": {"cell": {"a": 4.38, "c": 24.534}, "sites": [["Cs", "3a", 0, 0, 0], ["La", "3a", 0, 0, 0.4954], ["Se", "3a", 0, 0, 0.2296], ["S", "3a", 0, 0, 0.7688]], "relaxed_in": "r²SCAN+rVV10", "starting_structure": "a calculated one from the Open Quantum Materials Database"}, "values": {"mean_charges_e": {"Cs": 0.78, "La": 1.89, "Se": -1.31, "S": -1.36}, "mean_basin_volumes_Å3": {"Cs": 38.5, "La": 22.2, "Se": 39.5, "S": 35.8}}, "ground_state": {"method": "r²SCAN+rVV10", "program": "our DFT code", "energy_above_hull_meV_per_atom": 5, "magnetic_order": "none"}, "run_times": {"this_property": ["Our DFT code, r²SCAN+rVV10 single point with Bader charges (4 atoms, 338 k-points): 26 s on 4 vCPUs (Intel Xeon)."]}}